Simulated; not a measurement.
{"formula": "BaCaSe2", "space_group": "R-3m", "property": "band gap under pressure", "method": {"name": "r²SCAN+rVV10, from cells of slightly less and more volume with the shape and atoms relaxed, at 0 K", "program": "dft", "known_error": "In our tests of r²SCAN on nine mostly stiff crystals without moments, the gap's dE/d ln V was on average 1.0 eV from the measured one and its dE/dP 7 meV per GPa, though a soft crystal's error per GPa can be many times that."}, "notes": ["The remaining notes are on the crystal's structure and ground state.", "The gap in r²SCAN+rVV10 is typically 20 to 30% too narrow, by our tests."], "values": {"gap_slope_with_pressure_meV_per_GPa": -47.2, "gap_slope_with_log_volume_eV": 2.18, "least_direct_gap_slope_with_log_volume_eV": 1.89, "hydrostatic_bulk_modulus_GPa": 46.2}, "structure": {"cell": {"a": 4.416, "c": 21.794}, "sites": [["Ba", "3a", 0, 0, 0], ["Ca", "3b", 0, 0, 0.5], ["Se", "6c", 0, 0, 0.241]], "relaxed_in": "r²SCAN+rVV10", "starting_structure": "a calculated one from the Alexandria database"}, "ground_state": {"method": "r²SCAN+rVV10", "program": "dft", "energy_above_hull_meV_per_atom": 40, "band_gap_eV": 2.2, "magnetic_order": "none"}, "notes_on_the_results": {"notes": ["With 2% less and more volume (steps of 0.02 in ln V), and the shape and atoms relaxed, the pressure changes by +0.96 and −0.88 GPa, which is a bulk modulus of 46.2 GPa. Each 1% of volume changes a by 0.35% and c by 0.30%.", "The r²SCAN+rVV10 gap changes by −45 meV when squeezed and by +42 meV when stretched, so dE/d ln V is 2.18 eV and dE/dP is −47.2 meV per GPa.", "The least direct gap changes by −39 meV when squeezed and by +36 meV when stretched, so its dE/d ln V is 1.89 eV and its dE/dP is −40.9 meV per GPa."]}, "run_times": {"this_property": ["r²SCAN+rVV10 relaxation in a fixed cell, 5 runs (4 atoms, 338 k-points): from 7 s (1 step) to 13 s (3 steps) on 4 vCPUs (AMD EPYC), summing to 51 s.", "r²SCAN+rVV10 single point with band energies, 3 runs (4 atoms, 108 k-points, bands at 40 k-points): 6 to 8 s each on 4 vCPUs (AMD EPYC), summing to 21 s.", "Together these used 4.8 vCPU-minutes."]}}